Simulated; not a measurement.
{"formula": "SrPdIn2", "space_group": "Cmcm", "property": "plasma frequency and Fermi velocity", "method": {"name": "r²SCAN", "program": "The DFT code and BoltzTraP2 26.3.1", "known_error": "In our tests on 28 metals, its plasma frequencies missed the measured ones by 13% in the median and were mostly too high, most of all in the magnets Fe and FeSn, at 1.7 and 2.6 times the measured."}, "notes": ["BoltzTraP2 interpolated the bands from 1212 irreducible k-points. The sums over the Fermi surface are at 300 K, without spin–orbit coupling. The plasma frequency is Drude's, unscreened. All electrons are taken to have one mean free path λ, which isn't calculated. Correlations that make electrons heavier are left out."], "structure": {"cell": {"a": 4.532, "b": 10.999, "c": 7.931}, "sites": [["Sr", "4c", 0, 0.0592, 0.25], ["Pd", "4c", 0, 0.7801, 0.25], ["In", "8f", 0, 0.3462, 0.0548]], "relaxed_in": "r²SCAN", "starting_structure": "a calculated one from the Materials Project"}, "values": {"plasma_frequency_eV": 4.29, "rms_fermi_velocity_1e5_m_per_s": 6.47, "resistivity_times_mean_free_path_1e-16_ohm_m2": 18.6, "lowest_plasma_frequency_eV": 3.85, "highest_plasma_frequency_eV": 4.75, "resistivity_times_mean_free_path_along_best_axis_1e-16_ohm_m2": 15.8, "resistivity_times_mean_free_path_along_worst_axis_1e-16_ohm_m2": 21.8}, "ground_state": {"method": "r²SCAN", "program": "dft", "energy_above_hull_meV_per_atom": 0, "magnetic_order": "none"}, "notes_on_the_results": {"notes": ["The plasma frequency is 4.75 eV along c, 4.24 along a and 3.85 along b, with a root mean square of 4.29.", "The resistivity times λ is 15.8 × 10⁻¹⁶ Ω m² along c, 19.1 along a and 21.8 along b, with a harmonic mean of 18.6."]}, "run_times": {"this_property": ["r²SCAN single point with band energies (8 atoms, 240 k-points, bands at 75 k-points): 13 s on 4 vCPUs (AMD EPYC).", "r²SCAN single point with band energies, 6 runs (8 atoms, 240 k-points): from 16 s (bands at 201 k-points) to 31 s (bands at 1,212 k-points) on 16 vCPUs, summing to 2.0 min.", "BoltzTraP2, band interpolation and Boltzmann transport, 4 runs (8 atoms, 5 bands): from 5 s (75 irreducible k-points) to 13 s (1,212 irreducible k-points) on 4 vCPUs (AMD EPYC), summing to 33 s.", "Together these used 35 vCPU-minutes."]}}